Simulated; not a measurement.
{"formula": "AsP", "space_group": "P2_1/m", "property": "relaxed structure and formation energy", "method": {"name": "r²SCAN+rVV10", "program": "dft", "known_error": "On layered crystals in our tests, it missed measured formation enthalpies by 0.08 eV per atom and volumes by 1.9% on average. Its competing phases and elements may have used one too. Put on one zero, their energies agreed within 0.13 meV per atom in nine of ten, but about one magnetic run in fifty ended in another state."}, "notes": ["The hull is built from a list of measured and predicted phases of these elements, in the same method. Most of those were relaxed by a learned potential and then loosely by DFT, which in a few left the potential's cell as it was.", "The formation energy is relative to grey As and black P (measured enthalpies usually start from red P or else from white P, which lies higher)."], "caution": "Some of these results are doubtful; see the notes after them.", "values": {"formation_energy_eV_per_atom": 0.057, "energy_above_hull_meV_per_atom": 57, "cohesive_energy_eV_per_atom": 3.25, "band_gap_eV": 0.0, "states_at_fermi_level_per_eV_per_atom": 0.06, "unenhanced_sommerfeld_coefficient_mJ_per_K2_per_mol_of_atoms": 0.14, "density_g_per_cm3": 3.74, "volume_Å3_per_atom": 23.53, "magnetic_order": "none", "dimensions_of_bonding": 2, "is_polar": false, "nearest_neighbours_Å": {"P–P": 2.28, "As–P": 2.37}, "neighbours": {"As": "1 P at 2.37 Å and 2 As at 2.45 Å", "P": "2 P at 2.28 Å and 1 As at 2.37 Å"}, "lowest_mixture_of_other_formulas": [{"formula": "As", "share_of_atoms": 0.5}, {"formula": "P", "share_of_atoms": 0.5}], "energy_above_that_mixture_meV_per_atom": 57}, "measured": ["Measured on P0.5As0.5 (alloy, Cmce): band gap 0.26 eV (absorption edge from polarised infrared reflection).", "Measured on AsP (alloy, Cmce): band gap 0.23 eV (FTIR absorption)."], "structure": {"cell": {"a": 4.636, "b": 3.416, "c": 5.945, "beta": 90.6}, "sites": [["As", "2e", 0.1543, 0.25, 0.0879], ["P", "2e", 0.8736, 0.25, 0.4188]], "relaxed_in": "r²SCAN+rVV10", "before_relaxation": {"source": "a calculated one from the Alexandria database", "space_group": "P2_1/m", "cell": {"a": 5.735, "b": 3.428, "c": 5.973, "beta": 91.37}, "sites": [["As", "2e", 0.1284, 0.25, 0.0897], ["P", "2e", 0.8971, 0.25, 0.4174]]}}, "notes_on_the_results": {"notes": ["DFT reaches this structure both by itself and after a learned potential has taken the relaxation's first steps. No distortion of lower symmetry was looked for, except any that an order of spins or orbitals brings, so the crystal may be unstable against one.", "The states at the Fermi level are averaged over about 0.1 eV. Its bands overlap so little that this average may be what gives it most of them, so they and the Sommerfeld coefficient are only rough.", "The crystal's relaxation moved far from the starting structure.", "The strongest bonds, judged by their lengths, form layers, and the shortest contact between those is As–As at 3.79 Å.", "Another structure of this formula, one from the Materials Project in space group C2/m, lies 32 meV per atom below the crystal. That structure has a formation energy of 0.025 eV per atom and 21.6 Å³ per atom, and is listed with 4 atoms in its primitive cell. On its own mesh of k-points, that structure's gap is 0.1 eV in r²SCAN+rVV10 (a full calculation, which looks between those k-points, may find it up to 1 eV narrower, or closed).", "No moments survive from a start with parallel spins.", "It has no gap, as the valence and conduction bands overlap, by at least 0.11 eV.", "Its bands, in r²SCAN+rVV10, touch or overlap only slightly, and that functional can close a real gap."]}, "run_times": {"relaxation_and_ground_state": ["The learned potential PET-MAD, first guess at the structure, which DFT may not use (4 atoms): 12 s on 4 vCPUs (AMD EPYC).", "r²SCAN+rVV10 single point, 4 runs (4 atoms): from 7 s (320 k-points, light settings) to 12 s (320 k-points, spin-polarised, light settings) on 4 vCPUs (AMD EPYC), summing to 37 s.", "r²SCAN+rVV10 relaxation, 3 runs (4 atoms): from 9 s (48 k-points, 9 steps) to 19 s (168 k-points, 13 steps) on 4 vCPUs (AMD EPYC), summing to 40 s.", "r²SCAN+rVV10 relaxation, 2 runs (4 atoms): 11 s (420 k-points, 10 steps) and 27 s (2,184 k-points, 7 steps) on 16 vCPUs (AMD EPYC).", "r²SCAN+rVV10 single point with band energies, 2 runs (4 atoms, 480 k-points): 8 s (bands at 598 k-points) and 12 s (bands at 2,125 k-points) on 16 vCPUs (AMD EPYC).", "r²SCAN+rVV10 single point with band energies, 2 runs (4 atoms, 480 k-points): 9 s (bands at 39 k-points) and 10 s (bands at 15 k-points) on 4 vCPUs (AMD EPYC).", "Together these used 23 vCPU-minutes."]}}